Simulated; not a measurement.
{"formula": "C12H16Cl4N2Pd", "space_group": "C2/m", "property": "electric field gradients and quadrupole couplings", "method": {"name": "r²SCAN+rVV10", "program": "dft", "known_error": "In our tests on 74 crystals, 83 quadrupole couplings of various elements lay typically 10% from the measured ones, and within 25% four times in five, though small ones can be far off."}, "notes": ["The gradients are for atoms at rest. Vzz is the tensor's principal value of largest size. A coupling is the size of eQVzz/h, for the isotope's tabulated quadrupole moment Q (Stone, IAEA, INDC(NDS)-0833, 2021). A site's number counts its element's sites in the structure's order.", "Our tests had no ²H, and no ¹⁴N in a molecule. Where water or a CH₃, NH₃ or NH₄ group turns, a measured coupling is an average, and can be far smaller.", "The remaining notes are on the crystal's structure and ground state.", "In a crystal of molecules, the gap in r²SCAN+rVV10 was typically 35 to 45% narrower than by G₀W₀ in our tests."], "values": {"sites": {"N": {"Vzz_1e21_V_per_m2": 1.93, "asymmetry": 0.61, "isotope": "14N", "quadrupole_coupling_size_MHz": 0.954, "highest_NQR_line_MHz": 0.86}, "H1": {"Vzz_1e21_V_per_m2": 2.87, "asymmetry": 0.11, "isotope": "2H", "quadrupole_coupling_size_MHz": 0.198, "highest_NQR_line_MHz": 0.154}, "H2": {"Vzz_1e21_V_per_m2": 2.72, "asymmetry": 0.03, "isotope": "2H", "quadrupole_coupling_size_MHz": 0.188, "highest_NQR_line_MHz": 0.143}, "H3": {"Vzz_1e21_V_per_m2": 2.77, "asymmetry": 0.04, "isotope": "2H", "quadrupole_coupling_size_MHz": 0.192, "highest_NQR_line_MHz": 0.146}, "H4": {"Vzz_1e21_V_per_m2": 2.8, "asymmetry": 0.07, "isotope": "2H", "quadrupole_coupling_size_MHz": 0.193, "highest_NQR_line_MHz": 0.148}, "H5": {"Vzz_1e21_V_per_m2": 2.83, "asymmetry": 0.07, "isotope": "2H", "quadrupole_coupling_size_MHz": 0.195, "highest_NQR_line_MHz": 0.15}, "Pd": {"Vzz_1e21_V_per_m2": null}, "C1": {"Vzz_1e21_V_per_m2": 4.46, "asymmetry": 0.09}, "C2": {"Vzz_1e21_V_per_m2": 0.84, "asymmetry": 0.3}, "C3": {"Vzz_1e21_V_per_m2": 2.86, "asymmetry": 0.16}, "C4": {"Vzz_1e21_V_per_m2": -3.48, "asymmetry": 0.79}, "Cl": {"Vzz_1e21_V_per_m2": 17.8, "asymmetry": 0.08, "Vzz_axis": "towards a neighbouring Pd", "isotope": "35Cl", "quadrupole_coupling_size_MHz": 35.1, "highest_NQR_line_MHz": 17.6}}}, "structure": {"cell": {"a": 10.299, "b": 11.233, "c": 7.251, "beta": 110.69}, "sites": [["N", "4i", 0.2056, 0, 0.6504], ["H", "4i", 0.1494, 0, 0.5014], ["H", "4i", 0.3455, 0, 0.3321], ["H", "8j", 0.0119, 0.4202, 0.6867], ["H", "8j", 0.1506, 0.3084, 0.9849], ["H", "8j", 0.2095, 0.1834, 0.6532], ["Pd", "2a", 0, 0, 0], ["C", "4i", 0.353, 0, 0.0464], ["C", "4i", 0.425, 0, 0.2637], ["C", "8j", 0.1831, 0.3932, 0.0578], ["C", "8j", 0.2418, 0.1046, 0.7433], ["Cl", "8j", 0.0745, 0.145, 0.2427]], "relaxed_in": "r²SCAN+rVV10", "starting_structure": "a measured one from the Crystallography Open Database"}, "ground_state": {"method": "r²SCAN+rVV10", "program": "dft", "energy_above_hull_meV_per_atom": 138, "magnetic_order": "none"}, "notes_on_the_results": {"notes": ["In 10²¹ V/m², Vzz comes out as −19.9 (asymmetry 0.02) at Pd. That isn't given as a value, since it's what is left of large parts that cancel, on which our codes have disagreed.", "Among the atoms of Cl, Vzz lies along 2 different directions.", "By Löwdin's projections, Cl's p orbital along the axis of Vzz holds 1.65 electrons, and the two across it 1.95 each on average. These counts move charge from anions to cations, so they compare only between sites with like neighbours, and to about 0.03 electron. In our tests such counts followed large changes of a gradient, but not always those of about 10%."]}, "run_times": {"this_property": ["r²SCAN+rVV10 single point with electric field gradients (35 atoms, 96 k-points): 12 s on 16 vCPUs (AMD EPYC).", "r²SCAN+rVV10 single point (35 atoms, 96 k-points): 24 s on 16 vCPUs (AMD EPYC).", "Together these used 9.6 vCPU-minutes."]}}